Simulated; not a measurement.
{"material": "amorphous Ge₄₇Sb₁₇Se₂₁Te₁₅", "family": "selector and phase-change alloys", "design": {"base": "Ge", "second": "Sb", "second_percent": 17, "third": "Se", "third_percent": 21, "fourth": "Te", "fourth_percent": 15}, "nominal_atomic_percent": {"Ge": 47.0, "Sb": 17.0, "Se": 21.0, "Te": 15.0}, "method": "One cell of this glass, which learned potentials quenched from the melt and DFT then relaxed. One cell's values scatter about the glass's. The melts were cooled under a load, which was chosen to bring six trial glasses near their measured densities. So fast a quench leaves more disorder than a real glass has, and the composition may really crystallise or unmix. VASP then calculated the cells in r²SCAN+rVV10 at one k-point, without spin. A cell counts as relaxed if no force is over 0.15 eV/Å. A learned potential proposes how the ions follow a strain or a field, and directions in which it slides are pinned. That can leave one cell's modulus a fifth too high. The moduli are Voigt's averages, an upper bound. Neighbours are counted within 0.4 Å of the sum of their covalent radii but not across four-membered rings, and their means are over the atoms. The mean bond length averages each kind of bond's median. The formation energy is from the elements' crystals and molecules, whose runs had their own cutoff and k-meshes, with no correction. The electrons' responses are plain r²SCAN's. The spectrum is of independent electrons on a finer mesh, with the empty bands raised by HSE06's shift. Tauc's line is fitted where α is 100,000 to 400,000 per cm. The index is at 1550 nm, from that spectrum alone. The index leaves out the defects' absorption, below the Tauc gap or under 0.25 eV in r²SCAN. A nearly gapless cell's index can be a fifth from the others'.", "check_against_measurements": {"summary": "Against measurements on chalcogenide films and glasses, this method's mean error, and its root-mean-square error in a change, were: density 3% low and 4% (32 cases, and 1 with no value); Young's modulus 14% low and 20% (32 cases); index 7% high and 11% (18 cases); dielectric constant κ 4% high and 24% (8 cases, and 2 with no value); Tauc gap 22% low and 29% (27 cases). Over amorphous materials of all sorts, they were 1% high and 2% for 50 bond lengths, and 1% high and 13% for 53 coordination numbers. Between like materials the Tauc gap did no better than predicting no change. There were too few cases to judge dielectric constant κ. No formation energy or thermal conductivity was compared.", "properties": {"density": {"bar": "met", "least_change_taken_as_resolved": "10%"}, "Young's modulus": {"bar": "missed, with an error in a change of 20%, against a bar of 13% and 44% for predicting no change", "least_change_taken_as_resolved": "22%"}, "refractive index": {"bar": "missed, with an error in a change of 11%, against a bar of 3.5% and 22% for predicting no change", "least_change_taken_as_resolved": "13%"}, "mean bond length": {"bar": "missed, with an error in a change of 2.7% among films, against a bar of 2% and 22% for predicting no change", "least_change_taken_as_resolved": "4%"}, "mean coordination number": {"bar": "missed, with an error in a change of 13% (15% among films), against a bar of 10% and 69% for predicting no change", "least_change_taken_as_resolved": "17%"}}, "failed": {"Tauc gap, between like materials": "an error in a change of 29%, against a bar of 9% and 24% for predicting no change"}}, "atoms_in_the_cell": {"Ge": 48, "Sb": 18, "Se": 21, "Te": 15}, "density_g_per_cm3": 5.237, "youngs_modulus_gpa": 35.79, "mean_coordination": 3.176, "mean_bond_length_angstrom": 2.59, "formation_energy_ev_per_atom": 0.015, "bulk_modulus_gpa": 28.178, "shear_modulus_gpa": 13.89, "failures": [], "structure_from_the_learned_potential": {"cubic_cell_side_angstrom": 14.234, "positions_angstrom": {"Ge": [[3.315, 10.578, 11.768], [13.198, 5.65, 2.569], [0.053, 13.992, 7.893], [9.85, 6.452, 6.636], [8.616, 7.735, 4.868], [1.787, 2.552, 12.052], [5.029, 10.305, 4.763], [8.295, 4.885, 7.726], [2.57, 6.877, 7.025], [1.518, 13.993, 3.338], [11.028, 7.623, 8.488], [7.794, 9.618, 10.301], [9.638, 10.369, 2.548], [5.679, 11.532, 2.727], [1.705, 5.416, 5.277], [5.992, 7.979, 4.826], [0.894, 6.781, 1.525], [0.313, 13.779, 1.208], [14.021, 3.207, 2.738], [3.227, 0.68, 12.664], [13.576, 5.996, 4.914], [1.766, 12.223, 5.064], [8.834, 14.183, 12.262], [8.476, 2.386, 7.296], [4.12, 11.697, 0.801], [11.325, 8.987, 1.43], [11.131, 7.626, 12.165], [5.709, 12.913, 13.592], [1.252, 4.899, 0.014], [8.123, 13.652, 9.923], [2.663, 5.927, 3.07], [7.515, 13.08, 3.366], [9.827, 12.918, 2.385], [0.524, 8.129, 7.557], [6.823, 8.954, 12.907], [9.66, 11.477, 7.848], [14.02, 3.106, 13.354], [10.818, 0.839, 0.934], [2.213, 13.086, 8.75], [11.646, 4.903, 5.914], [2.2, 13.07, 13.983], [0.584, 1.741, 4.602], [5.896, 5.172, 7.235], [13.248, 1.652, 0.956], [9.292, 1.466, 5.041], [2.773, 3.397, 8.406], [11.039, 6.518, 1.673], [9.485, 7.693, 10.343]], "Sb": [[10.47, 5.306, 13.474], [1.073, 10.451, 8.728], [5.782, 11.529, 7.047], [5.368, 6.089, 3.015], [13.611, 10.187, 2.237], [5.215, 1.2, 0.168], [5.466, 12.056, 11.041], [2.691, 3.027, 5.723], [12.784, 1.383, 6.312], [5.117, 7.696, 7.343], [4.092, 0.147, 10.226], [6.577, 5.188, 11.716], [13.346, 6.429, 9.174], [12.898, 10.716, 10.333], [9.082, 2.968, 1.068], [5.338, 3.32, 9.115], [9.072, 5.063, 10.309], [5.5, 3.904, 4.922]], "Se": [[6.234, 1.531, 7.443], [12.86, 12.172, 0.751], [2.645, 9.973, 4.787], [9.555, 11.616, 10.379], [13.446, 7.764, 11.441], [3.75, 0.175, 2.712], [2.229, 3.705, 1.958], [10.824, 9.611, 13.424], [12.619, 3.636, 7.695], [11.088, 0.291, 12.86], [7.471, 13.074, 5.836], [7.864, 9.655, 7.762], [13.94, 12.078, 6.309], [2.414, 5.641, 9.084], [1.24, 11.566, 12.389], [0.693, 8.851, 0.425], [9.797, 9.812, 4.861], [2.625, 8.963, 10.188], [11.709, 9.928, 8.019], [9.024, 6.248, 3.0], [1.194, 2.171, 9.734]], "Te": [[10.821, 13.506, 4.815], [12.774, 13.507, 9.928], [5.551, 7.588, 10.766], [3.52, 13.559, 6.504], [8.18, 12.321, 13.967], [12.315, 3.9, 11.68], [3.074, 4.807, 12.424], [7.621, 2.229, 12.949], [11.033, 3.176, 3.984], [10.0, 1.129, 8.947], [13.465, 8.507, 5.348], [7.352, 1.484, 3.137], [7.513, 6.516, 14.012], [4.18, 9.227, 13.887], [7.227, 9.558, 1.83]]}}, "structure_relaxed_by_dft": {"cubic_cell_side_angstrom": 14.314, "positions_angstrom": {"Ge": [[3.307, 10.714, 11.723], [13.235, 5.649, 2.579], [0.315, 14.068, 8.076], [9.903, 6.491, 6.663], [8.64, 7.772, 4.894], [1.827, 2.611, 12.132], [5.018, 10.289, 4.763], [8.331, 4.884, 7.704], [2.511, 6.975, 7.07], [1.654, 14.112, 3.376], [11.036, 7.68, 8.535], [7.698, 9.68, 10.257], [9.62, 10.487, 2.574], [5.7, 11.564, 2.748], [1.71, 5.537, 5.268], [5.993, 7.94, 4.825], [0.845, 6.834, 1.494], [0.408, 13.884, 1.25], [14.132, 3.227, 2.759], [3.329, 0.753, 12.787], [13.648, 6.042, 4.925], [1.862, 12.367, 5.154], [9.0, 14.205, 12.398], [8.546, 2.397, 7.327], [4.193, 11.769, 0.772], [11.317, 9.107, 1.455], [11.102, 7.714, 12.215], [5.816, 12.98, 13.692], [1.2, 4.953, 14.285], [8.159, 13.735, 10.076], [2.648, 5.975, 3.029], [7.46, 13.2, 3.472], [9.772, 13.05, 2.436], [0.393, 8.105, 7.686], [6.834, 8.942, 12.827], [9.659, 11.494, 7.831], [14.077, 3.114, 13.407], [11.011, 0.735, 1.012], [2.498, 13.089, 8.973], [11.733, 4.937, 5.957], [2.27, 13.179, 14.088], [0.628, 1.761, 4.635], [5.909, 5.075, 7.145], [13.385, 1.664, 0.977], [9.466, 1.528, 5.096], [2.757, 3.398, 8.46], [11.093, 6.619, 1.684], [9.434, 7.776, 10.372]], "Sb": [[10.432, 5.463, 13.586], [1.072, 10.448, 8.737], [5.793, 11.467, 7.093], [5.362, 6.03, 2.954], [13.655, 10.241, 2.312], [5.323, 1.188, 0.237], [5.525, 12.216, 11.087], [2.649, 3.137, 5.764], [13.051, 1.312, 6.478], [5.12, 7.596, 7.323], [4.297, 0.341, 10.374], [6.576, 5.109, 11.78], [13.278, 6.345, 9.297], [12.925, 10.739, 10.29], [9.356, 2.932, 1.075], [5.347, 3.313, 9.105], [9.056, 5.112, 10.297], [5.418, 3.754, 4.805]], "Se": [[6.285, 1.531, 7.421], [13.003, 12.268, 0.832], [2.607, 10.077, 4.803], [9.543, 11.633, 10.36], [13.42, 7.72, 11.533], [3.861, 0.303, 2.739], [2.199, 3.74, 1.916], [10.931, 9.718, 13.497], [12.647, 3.629, 7.749], [11.273, 0.204, 12.976], [7.518, 13.048, 5.922], [7.885, 9.602, 7.688], [14.111, 12.269, 6.335], [2.357, 5.647, 9.073], [1.261, 11.704, 12.493], [0.661, 8.934, 0.46], [9.83, 9.848, 4.868], [2.468, 8.96, 10.375], [11.739, 9.959, 7.963], [9.029, 6.286, 2.971], [1.127, 2.283, 9.837]], "Te": [[10.909, 13.665, 4.852], [12.731, 13.486, 9.764], [5.581, 7.557, 10.783], [3.642, 13.672, 6.594], [8.276, 12.312, 14.047], [12.242, 3.863, 11.826], [3.026, 4.926, 12.471], [7.803, 2.208, 13.118], [11.181, 3.235, 4.029], [9.915, 1.294, 9.192], [13.554, 8.554, 5.374], [7.574, 1.639, 3.163], [7.499, 6.539, 14.048], [4.222, 9.367, 13.858], [7.254, 9.568, 1.879]]}}, "run_times": ["melt and quench on a learned NEP in LAMMPS, and an anneal on PET-MAD-S 1.6, 6 runs (98 to 102 atoms): 1,085 to 1,754 s each on 4 vCPUs (AMD EPYC).", "r²SCAN+rVV10 relaxation in VASP, 6 runs (98 to 102 atoms): 403 to 2,577 s each on 16 vCPUs (AMD EPYC, Intel Xeon).", "r²SCAN response to a field in VASP, 3 runs (98 to 102 atoms): 2,176 to 3,137 s each on 16 vCPUs (AMD EPYC).", "r²SCAN+rVV10 force constants in VASP, 3 runs (98 to 102 atoms): 352 to 769 s each on 16 vCPUs (AMD EPYC, Intel Xeon).", "r²SCAN+rVV10 elastic constants in VASP, 6 runs (98 to 102 atoms): 902 to 2,000 s each on 16 vCPUs (AMD EPYC).", "HSE06 levels in VASP, 4 runs (98 to 102 atoms): 96 to 229 s each on 16 vCPUs (AMD EPYC, Intel Xeon).", "r²SCAN optical spectrum in VASP, 4 runs (98 to 102 atoms): 369 to 605 s each on 16 vCPUs (AMD EPYC).", "r²SCAN response to a field in VASP, with no result: 154 s on 16 vCPUs (AMD EPYC)."]}